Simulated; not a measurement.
{"material": "amorphous SiO₂/largely crystalline HfO₂ with an oxide layer of Li, at 3.6×10¹⁴ cations/cm²", "family": "thinner and thicker dipole layers between amorphous silica and largely crystalline hafnia", "design": {"dopant": "Li", "codopant": null, "share": 50, "cations": 4}, "added_cations_1e14_per_cm2": {"Li": 3.63}, "method": "Learned potentials made this structure. NEP89 quenched the two films, and PET-MAD relaxed them, and then, with every mass set to 25 u, melted the middle of the stack at 5000 K, held it at 3200 K for 4.5 ps, cooled it to 1400 K in 9 ps and then to 100 K, and relaxed it. r²SCAN at 500 eV (PAW, Γ point, dipole correction) then relaxed it for up to 12 steps, towards 0.12 eV/Å. Atoms tagged 0 stayed where the potentials put them, and those tagged 2 moved as one body. The undoped stacks' and crystalline oxides' values were calculated beforehand in the DFT code, with the same PAW files. A threshold shift is the vacuum step of a blank, which is the same stack with a layer of HfO₂, less this stack's. The blank's layer has as many cations as this one. What HSE06 adds to the blank is taken from a blank with eight. No cell was tested for whether bonds still join the silica to the hafnia.", "check_against_measurements": "At this dose the method failed its check. With La, Al and Y, mean shifts from the blank were 0.165 V off, where predicting no shift gives 0.166, though the three came out in the measured order. From the stack with no layer, which wasn't the check's zero, they were 0.05 V off. The measured values were interpolated or scaled from other doses, and the other elements and quantities are unchecked at this one. No measured shift was compared for Li.", "limits": "There is no silicon channel, gate metal or fixed charge, and the layer was put at the interface by hand. The potentials have no explicit long-range electrostatics. PET-MAD's energies favour large dipoles more than r²SCAN's do, so it probably exaggerates differences between layers. The slab's free faces can set its gap. The melt's height is fixed by an assumed volume for each oxide, which the added thickness mostly repeats.", "note": "This is one small glass. Its step scatters from glass to glass by 0.6 to 1.2 V, depending on the layer, so only the mean of many is a prediction. A state's shares are as the DFT code divides it among the atoms, and another division would give other shares.", "zero_of_the_shifts": "The blank only adds HfO₂ to HfO₂, which should shift nothing, yet its vacuum step lies 0.21 ± 0.05 V from that of the stack with no layer, for an unknown cause. So the zero of these shifts is unsure by about that much, and those from the blank were mostly more negative than the measured ones.", "threshold_shift_of_all_cells_V": {"mean": -0.721, "standard_error": 0.085, "cells": 127, "mean_from_the_stack_with_no_layer": -0.509}, "r2SCAN": {"vacuum_step_hafnia_less_silica_eV": -1.218, "slab_gap_eV": 2.465, "highest_filled_state_shares": {"O": 0.93, "Si": 0.03, "Hf": 0.0, "Li": 0.04}, "lowest_empty_state_shares": {"O": 0.39, "Si": 0.0, "Hf": 0.61, "Li": 0.0}, "threshold_shift_V": -0.378, "largest_force_left_eV_per_angstrom": 0.119, "dopants": {"Li": {"effective_coordination_number": 1.84, "oxygen_bond_angstrom": 1.786, "share_of_its_oxygens_on_Si": 1.0, "share_of_its_oxygens_on_Hf": 0.0}}, "Si_O_Si_bridges": 42, "oxygens_on_one_Si": 12, "O_O_bonds": 0}, "structure_from_the_learned_potentials": {"cell_angstrom": [10.5, 10.5, 27.0], "elements": "O O Si O O O O O O Si Si O Si Si Si O O O Si O O O Si O O O Si Si O O Si O O O Si O Si O O Si O O O O O Si O Si O Si Si O O Si Si Si O O O O O Si O O O O Si Si O O O O Hf O O Hf Hf O O Hf O O O Hf O O O O O O O O O Hf O O O Hf Hf O O Hf O Hf O O Hf O Hf O Hf O O O Hf O Hf Hf O O O O O Hf Hf O Hf Hf Hf Hf O O O O O O Hf O O O O Hf O O O Li Li Li Li O", "tags": "011110111000001011111011111000010110111000100010011000110110111011010101211221211111222112112222112221111222212121111222221121121111112211222222111111", "positions_angstrom": [[4.499, 5.243, 8.114], [1.724, 2.737, 10.091], [4.903, 5.105, 12.454], [6.119, 6.19, 12.532], [2.986, 8.642, 12.042], [5.368, 9.921, 7.944], [0.522, 8.813, 12.416], [8.892, 8.616, 7.826], [8.516, 5.06, 11.045], [0.792, 3.009, 8.765], [7.914, 2.068, 6.491], [8.447, 5.785, 8.624], [2.76, 0.124, 5.75], [0.438, 2.083, 5.98], [9.031, 3.506, 10.856], [2.792, 8.955, 5.337], [2.249, 7.712, 14.341], [0.496, 7.204, 8.881], [10.449, 9.91, 11.337], [6.374, 6.362, 9.815], [10.426, 9.558, 9.802], [0.823, 3.657, 5.596], [3.975, 8.391, 10.833], [6.022, 1.004, 9.915], [8.714, 7.654, 10.318], [7.412, 8.323, 13.218], [1.097, 2.367, 11.602], [3.788, 9.513, 8.138], [1.086, 4.467, 8.046], [6.609, 2.054, 5.486], [2.963, 7.455, 6.168], [3.826, 6.903, 10.109], [4.731, 3.863, 5.86], [7.812, 2.565, 11.136], [4.914, 5.746, 9.657], [4.02, 1.155, 5.332], [3.633, 6.778, 14.337], [0.762, 0.781, 11.561], [5.422, 8.522, 11.55], [8.201, 5.135, 7.167], [9.337, 1.757, 5.737], [6.716, 5.608, 6.598], [8.916, 10.089, 11.858], [8.079, 3.522, 7.195], [2.84, 0.066, 7.37], [6.01, 0.874, 8.36], [4.778, 4.601, 10.868], [5.057, 2.26, 6.018], [9.622, 5.495, 6.397], [8.297, 9.666, 13.29], [6.893, 1.14, 14.787], [3.342, 8.028, 7.645], [1.396, 0.926, 5.29], [5.08, 5.308, 6.585], [1.924, 8.908, 13.19], [5.979, 7.755, 12.872], [7.493, 1.018, 7.681], [2.019, 2.558, 12.924], [5.509, 1.864, 14.671], [1.676, 6.366, 6.184], [3.577, 5.963, 12.924], [8.011, 6.243, 10.074], [9.793, 3.185, 9.41], [4.261, 6.503, 5.787], [3.608, 9.499, 9.734], [2.095, 10.214, 14.126], [0.707, 5.04, 6.534], [9.781, 8.194, 9.057], [0.707, 1.94, 7.562], [10.286, 3.271, 11.905], [5.08, 1.998, 7.631], [5.531, 10.316, 18.098], [8.951, 4.769, 20.171], [6.904, 10.449, 15.975], [7.923, 2.143, 15.543], [3.7, 2.182, 21.276], [7.2, 2.183, 21.278], [0.317, 2.918, 15.78], [5.449, 6.132, 21.651], [1.995, 9.382, 16.163], [1.946, 10.253, 18.051], [5.483, 7.498, 17.932], [7.267, 0.428, 13.414], [8.858, 8.92, 16.445], [0.196, 8.906, 19.895], [8.952, 3.327, 21.7], [3.699, 8.905, 19.892], [2.066, 2.395, 18.021], [3.341, 2.716, 15.794], [3.704, 6.183, 19.693], [7.067, 4.723, 16.018], [8.816, 7.445, 17.854], [7.194, 8.904, 19.893], [8.944, 10.018, 20.178], [7.198, 6.185, 19.693], [8.945, 0.883, 21.651], [1.92, 5.553, 17.922], [0.043, 6.357, 17.499], [5.447, 10.021, 20.181], [7.204, 3.655, 19.885], [1.949, 3.324, 21.694], [0.397, 1.504, 17.684], [5.342, 4.981, 17.96], [1.792, 1.966, 14.8], [9.008, 2.41, 17.802], [0.2, 6.186, 19.691], [5.452, 4.771, 20.17], [5.448, 0.886, 21.657], [0.196, 7.428, 21.281], [5.572, 2.35, 17.322], [3.698, 7.429, 21.281], [3.981, 5.684, 15.522], [8.944, 8.573, 21.705], [7.102, 7.893, 16.115], [5.222, 3.653, 15.523], [3.449, 8.002, 16.645], [7.119, 6.266, 17.504], [0.198, 2.182, 21.275], [1.948, 6.129, 21.647], [3.702, 3.653, 19.883], [1.948, 0.883, 21.648], [0.196, 0.934, 19.692], [4.925, 7.866, 14.193], [7.296, 1.27, 17.63], [7.194, 7.429, 21.282], [8.914, 4.962, 18.027], [9.012, 3.851, 16.245], [1.948, 10.016, 20.176], [5.338, 8.987, 16.58], [3.794, 6.236, 17.609], [0.364, 8.205, 16.583], [9.243, 9.531, 14.564], [0.779, 0.533, 15.978], [8.873, 10.306, 17.903], [3.706, 0.934, 19.694], [1.948, 8.572, 21.704], [3.759, 1.379, 17.6], [3.821, 10.47, 16.164], [7.195, 0.935, 19.694], [0.2, 3.654, 19.881], [5.445, 8.576, 21.71], [1.952, 4.768, 20.17], [8.948, 6.131, 21.649], [5.45, 3.329, 21.696], [10.012, 5.519, 15.825], [7.582, 0.774, 10.942], [6.017, 2.61, 10.832], [1.93, 6.327, 9.071], [7.386, 9.236, 7.403], [5.174, 3.995, 13.535]]}, "structure_after_r2SCAN": {"cell_angstrom": [10.5, 10.5, 27.0], "elements": "O O Si O O O O O O Si Si O Si Si Si O O O Si O O O Si O O O Si Si O O Si O O O Si O Si O O Si O O O O O Si O Si O Si Si O O Si Si Si O O O O O Si O O O O Si Si O O O O Hf O O Hf Hf O O Hf O O O Hf O O O O O O O O O Hf O O O Hf Hf O O Hf O Hf O O Hf O Hf O Hf O O O Hf O Hf Hf O O O O O Hf Hf O Hf Hf Hf Hf O O O O O O Hf O O O O Hf O O O Li Li Li Li O", "tags": "011110111000001011111011111000010110111000100010011000110110111011010101211221211111222112112222112221111222212121111222221121121111112211222222111111", "positions_angstrom": [[4.499, 5.243, 8.114], [1.703, 2.7, 10.093], [4.798, 5.066, 12.42], [6.0, 6.158, 12.548], [2.839, 8.59, 11.981], [5.368, 9.921, 7.944], [0.363, 8.776, 12.338], [8.907, 8.594, 7.725], [8.534, 5.127, 11.045], [0.792, 3.009, 8.765], [7.914, 2.068, 6.491], [8.447, 5.785, 8.624], [2.76, 0.124, 5.75], [0.438, 2.083, 5.98], [9.015, 3.567, 10.834], [2.792, 8.955, 5.337], [2.07, 7.638, 14.249], [0.48, 7.241, 8.905], [10.312, 9.915, 11.292], [6.352, 6.359, 9.829], [10.323, 9.624, 9.747], [0.823, 3.657, 5.596], [3.886, 8.376, 10.812], [6.009, 1.026, 9.911], [8.664, 7.711, 10.26], [7.285, 8.294, 13.206], [1.032, 2.35, 11.584], [3.788, 9.513, 8.138], [1.086, 4.467, 8.046], [6.609, 2.054, 5.486], [2.963, 7.455, 6.168], [3.787, 6.891, 10.088], [4.731, 3.863, 5.86], [7.769, 2.651, 11.1], [4.894, 5.749, 9.647], [4.02, 1.155, 5.332], [3.457, 6.724, 14.251], [0.616, 0.786, 11.569], [5.308, 8.512, 11.568], [8.201, 5.135, 7.167], [9.337, 1.757, 5.737], [6.716, 5.608, 6.598], [8.778, 10.099, 11.82], [8.079, 3.522, 7.195], [2.84, 0.066, 7.37], [6.01, 0.874, 8.36], [4.729, 4.583, 10.831], [5.057, 2.26, 6.018], [9.622, 5.495, 6.397], [8.13, 9.667, 13.235], [6.662, 1.094, 14.712], [3.342, 8.028, 7.645], [1.396, 0.926, 5.29], [5.08, 5.308, 6.585], [1.762, 8.851, 13.114], [5.848, 7.723, 12.873], [7.493, 1.018, 7.681], [1.94, 2.518, 12.914], [5.267, 1.802, 14.63], [1.676, 6.366, 6.184], [3.45, 5.914, 12.84], [7.996, 6.281, 10.053], [9.788, 3.213, 9.401], [4.261, 6.503, 5.787], [3.576, 9.507, 9.728], [1.91, 10.145, 14.061], [0.707, 5.04, 6.534], [9.752, 8.221, 8.999], [0.707, 1.94, 7.562], [10.258, 3.302, 11.88], [5.08, 1.998, 7.631], [5.297, 10.262, 18.024], [8.709, 4.725, 20.091], [6.671, 10.403, 15.895], [7.699, 2.095, 15.462], [3.458, 2.138, 21.196], [6.958, 2.139, 21.198], [0.089, 2.859, 15.728], [5.207, 6.087, 21.572], [1.765, 9.331, 16.09], [1.707, 10.191, 17.977], [5.249, 7.44, 17.859], [7.059, 0.403, 13.33], [8.636, 8.87, 16.375], [-0.046, 8.861, 19.815], [8.71, 3.283, 21.62], [3.457, 8.861, 19.812], [1.819, 2.324, 17.965], [3.129, 2.69, 15.779], [3.462, 6.139, 19.613], [6.842, 4.68, 15.959], [8.592, 7.402, 17.784], [6.952, 8.86, 19.814], [8.702, 9.973, 20.098], [6.956, 6.141, 19.613], [8.703, 0.839, 21.571], [1.684, 5.494, 17.858], [-0.184, 6.308, 17.415], [5.205, 9.977, 20.101], [6.962, 3.61, 19.805], [1.707, 3.28, 21.614], [0.15, 1.46, 17.601], [5.098, 4.932, 17.879], [1.596, 1.927, 14.766], [8.759, 2.374, 17.734], [-0.042, 6.141, 19.612], [5.21, 4.727, 20.09], [5.206, 0.842, 21.577], [-0.046, 7.384, 21.201], [5.352, 2.303, 17.28], [3.456, 7.385, 21.201], [3.77, 5.644, 15.447], [8.702, 8.529, 21.626], [6.879, 7.847, 16.055], [5.006, 3.602, 15.481], [3.209, 7.96, 16.605], [6.893, 6.23, 17.426], [-0.044, 2.138, 21.195], [1.705, 6.085, 21.568], [3.46, 3.609, 19.803], [1.706, 0.838, 21.568], [-0.046, 0.89, 19.612], [4.745, 7.824, 14.159], [7.068, 1.227, 17.553], [6.952, 7.385, 21.202], [8.692, 4.921, 17.95], [8.774, 3.81, 16.169], [1.705, 9.972, 20.096], [5.101, 8.935, 16.518], [3.552, 6.187, 17.532], [0.136, 8.151, 16.507], [9.064, 9.568, 14.522], [0.581, 0.491, 15.902], [8.646, 10.258, 17.821], [3.463, 0.89, 19.614], [1.705, 8.528, 21.624], [3.525, 1.333, 17.532], [3.587, 10.427, 16.097], [6.953, 0.891, 19.615], [-0.042, 3.61, 19.801], [5.203, 8.532, 21.63], [1.709, 4.724, 20.09], [8.706, 6.087, 21.57], [5.208, 3.285, 21.616], [9.79, 5.468, 15.751], [7.529, 0.853, 10.954], [5.961, 2.651, 10.799], [1.87, 6.309, 9.084], [7.514, 9.422, 7.248], [5.04, 3.954, 13.502]]}, "run_times": ["melt and quench of 2 cells with the learned potential PET-MAD, 64 runs (150 atoms): 2,123 to 4,184 s each on 4 vCPUs (AMD EPYC, Intel Xeon).", "r²SCAN relaxation, 127 runs (150 atoms): 63 to 584 s each on 16 vCPUs (AMD EPYC, Intel Xeon).", "HSE06 single point, 4 runs (150 atoms): 293 to 664 s each on 16 vCPUs (AMD EPYC)."]}